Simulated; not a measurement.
{"formula": "Ca(OH)2", "space_group": "P-3m1", "property": "the electronic and static permittivities, Born charges and optical vibrations at Γ", "method": {"name": "the dielectric response, starting from the crystal as relaxed in PBEsol", "program": "our DFT code", "run_in": "PBEsol", "as_run": ["Our DFT code calculated the response to a field and the vibrations at Γ by perturbation theory in PBEsol, for the relaxed crystal."], "by_quantity": ["birefringence: PBEsol, of the electrons alone, at long wavelengths; in size", "refractive index: PBEsol, of the electrons alone, at long wavelengths"], "in_general": "Perturbation theory gives the electronic permittivity and, except in most magnets, the Born charges. Where it can't take the ground state's functional, another stands in. Harmonic vibrations give the ions' part. Against measurements, r²SCAN's electronic permittivity was typically 5% off (HSE06's 2%), at worst 31% high or 66% low, and the top frequency 3%. Across 120 crystals, r²SCAN's static permittivity was typically 4% off below 20, and 21% above. Our DFT code gives the electrons' response and force constants. A repeat uses VASP. Our own scripts take slopes where runs give only forces or Berry phases, impose symmetry and sum rules, find the modes, and apply Gonze and Lee's formulas."}, "notes": ["Our DFT code calculated the response to a field and the vibrations at Γ by perturbation theory in PBEsol, for the relaxed crystal."], "values": {"electronic_permittivity": 2.79, "static_permittivity": 10.4, "refractive_index": 1.671, "birefringence": 0.069, "lowest_optical_vibration_at_Γ_in_cm⁻¹": 248, "highest_vibration_at_Γ_without_the_longitudinal_shift_in_cm⁻¹": 3660, "highest_vibration_at_Γ_with_the_longitudinal_shift_in_cm⁻¹": 3676}, "structure": {"cell": {"a": 3.561, "c": 4.766}, "sites": [["Ca", "1a", 0, 0, 0], ["O", "2d", "1/3", "2/3", 0.2389], ["H", "2d", "1/3", "2/3", 0.4434]], "relaxed_in": "PBEsol", "starting_structure": "a measured one from the Crystallography Open Database"}, "notes_on_the_results": {"notes": ["Electronic permittivity ε∞, with the ions held: 2.87 in the plane of a and b and 2.64 along c, with a mean of 2.79. Well below the gap and above the vibrations, the mean gives a refractive index of 1.671, and the birefringence is 0.069, with the lower index for a field along c.", "Born charges in e, as means over directions: Ca +2.30, O −1.54, H +0.39.", "Static permittivity, with the ions free and the cell held: 13.3 in the plane of a and b and 4.54 along c, with a mean of 10.4. Of the 7.57 that the ions add to the mean, 6.47 comes from the vibration at 267 cm⁻¹ (kinetic energy 53% O, 32% Ca and 15% H) and 0.62 from that at 344 cm⁻¹ (51% O and 46% Ca). The polar vibrations' mean frequency, weighted by what each adds and taken over inverse squares, is 275 cm⁻¹.", "Optical vibrations at Γ, without the longitudinal shift, in cm⁻¹: 248 (×2), 267* (×2), 325* (×2), 344*, 366, 709 (×2), 3630, 3660*. Those marked * are infrared-active. The lowest one's kinetic energy is 99% O, and the highest one's 94% H. With the field that a long polar wave brings, the highest frequency in any direction is 3676 cm⁻¹."]}, "run_times": {"this_calculation": ["Our DFT code, PBEsol DFPT Γ-point phonons, permittivity and Born charges with their ground state (5 atoms, 240 k-points, 288-point k-mesh for the field's response in a reduced basis): 17 s on 4 vCPUs (AMD EPYC)."]}}